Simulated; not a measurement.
{"step": "Ni(tmeda)Cl* + AlH(CH3)2Cl* → NiH(tmeda)Cl* + Al(CH3)2Cl*", "abbreviations": {"tmeda": "tetramethylethylenediamine, C6H16N2"}, "face": "Ni₂Al₃(10-11)", "about": "Part of a network of reactions for the thermal atomic layer deposition of Ni2Al3 on itself. The slab was cut from the crystal at rev-vdW-DF2's lattice (a = 4.023, c = 4.895 Å), and is 8.5 Å thick, with its lowest 56% of atoms held and Al outermost. In rev-vdW-DF2 it had the lowest surface energy of 27 endings of 9 low-index faces that aren't polar, each in its smallest cell, at chemical potentials midway between those of the film's equilibria with its two neighbouring solids. In rev-vdW-DF2's tests of this slab with Cl, CO and an adatom, a finer k-mesh than the energies' moved an energy of adsorption by up to 0.01 eV (0.9%), a wider cell (where the site was the same) by 0.01 eV (0.9%), and more held layers by 0.04 eV (2.9%), where the percentages are of those energies' mean size.", "method": "Plane-wave PAW DFT in our DFT code. rev-vdW-DF2 made the structures and vibrations, from starts that learned potentials proposed, and r²SCAN+rVV10, optB88-vdW and RPBE are single points on those structures. optB88-vdW is close kin to rev-vdW-DF2, so their agreement shows little, and RPBE has no dispersion, so it binds large fragments too weakly. A star marks what is adsorbed. Each fragment is alone in its cell on a clean face, where a film that grows is crowded and rough. Energies are electronic, with no zero-point energy unless they say so. The slab is Al96Ni48, with its lowest 80 atoms held, in a cell of 1.93 nm² by 27.5 Å, with a dipole correction. Its k-mesh is 2×2 shifted for structures and 3×3 for energies, which are extrapolated from a Gaussian smearing of 0.2 eV. Each energy had a search for lower electronic states. rev-vdW-DF2's also tested for a magnet, and the other methods have spin only where it found one. Wavenumbers are with the slab held still, so by the reduced mass the stretch of a bond to one of its atoms is too low, by up to about half where that atom is much the lighter. Reactants and products are each at their lowest found, and apart, from runs that aren't among those timed here. For a metal complex that any cycle doses, a whole silane, H2, O2, O3 and N2O, that is only among the forms in which it lands from the gas. Atoms count as bonded within 1.22 times the sum of their covalent radii plus 0.1 Å, and hollows of different stacking aren't told apart.", "search": "The learned potential PET-MAD began 36 scans and 80 guesses with the bonds half made, and refined the lowest, which it also tried at 24 other places. Another learned potential climbed from 32 copies of the lowest tops. A second search began from a low pose of Ni(tmeda)Cl* that DFT had relaxed. DFT tried 6 of the lowest paths, and a lower one may exist. Moves between sites and conformers are taken to be faster than the step. One calculator jumped between all these structures, which is the likely cause of any warning on its trajectory's energy.", "known_errors": ["Against 15 barriers of small molecules on Ru, Rh, Ir and NiAl, derived from measurements (three are those of functionals that match molecular beams, one of them RPBE), the mean absolute error was 0.41 eV (46% of the mean size) in rev-vdW-DF2, 0.50 (55%) in r²SCAN+rVV10, 0.35 (39%) in optB88-vdW and 0.16 (18%) in RPBE. On average rev-vdW-DF2 put the 7 from the gas 0.56 eV (77%) too low, the 5 splittings on the surface 0.29 eV (31%) too low and the 3 recombinations 0.28 eV (22%) too high. In rev-vdW-DF2, 29 differences between them of over 0.2 eV (0.87 on average) were 58% off, and 86% had the right sign. So rev-vdW-DF2 missed our pass mark (0.2 eV and 25%, with differences under 50% off and 85% right in sign). RPBE met it. Trends between faces are barely tested. No measured case had a halogen, a precursor or a large ligand, or was on Mo or a silicide.", "In all 26 whole reactions that were checked against tabulated enthalpies (of metal halides, carbonyls and RuO₄), all four methods put the way from the gaseous precursor to the film too far uphill, by a mean 1.6 to 1.9 eV a molecule (47% to 57% of the mean size). Their spread doesn't show this error, and how it's shared among the steps is unknown.", "A random 162 steps were searched again on PET-MAD alone, about three times as hard and from another seed. In rev-vdW-DF2 its top was over 0.1 eV lower (about 14% of a typical barrier) in 24, and that much higher in 11. Only 10 of the lower ones were converged saddles that lead to the products, and those were at most 0.5 eV lower.", "As a test of the program alone, VASP made r²SCAN+rVV10 single points on the same structures for 1099 steps of smaller fragments without spin. Its barriers differed from our DFT code's by a mean 0.004 eV (0.6% of their mean size), and by at most 0.03."], "outcome": "The top is a saddle that was converged on DFT's forces, with a negative curvature along its mode. DFT relaxations from its two sides gave the structures before and after it. Those could stop at 0.05 eV/Å, so either may be a shelf and no true minimum.", "top_above_the_reactants_eV": {"rev-vdW-DF2": 0.98, "r²SCAN+rVV10": 0.94, "optB88-vdW": 1.05, "RPBE": 1.41, "range": "0.47 eV, 43% of their mean size (0.11 eV without RPBE)"}, "reaction_energy_eV": {"rev-vdW-DF2": -0.03, "r²SCAN+rVV10": -0.1, "optB88-vdW": 0.05, "RPBE": 0.14, "range": "0.24 eV, of values near zero (0.15 eV without RPBE)", "signs": "differ"}, "rates": {"about": "By transition-state theory, at kT/h over the highest in free energy of the top and the two sides, with no tunnelling, diffusion or count of equivalent paths. Where two fragments meet, a constant is per site, and is to be multiplied by both coverages. The adsorbate's atoms vibrate harmonically on a rigid slab, with imaginary modes and those under 50 cm⁻¹ raised to that, which understates the entropy of what is loosely bound.", "°C": [200, 300, 400], "forward": {"rev-vdW-DF2_zero_point_change_to_the_top_eV": -0.03, "rev-vdW-DF2_prefactor_over_the_top_at_300_°C_per_s": "9.1e+10", "log10_rate_constant_per_s": {"rev-vdW-DF2": [0.8, 2.6, 3.8], "r²SCAN+rVV10": [1.3, 3.0, 4.1], "optB88-vdW": [0.2, 2.0, 3.3], "RPBE": [-3.8, -1.2, 0.6], "range": [5.1, 4.2, 3.5], "range_without_RPBE": [1.1, 1.0, 0.8]}}, "backward": {"rev-vdW-DF2_zero_point_change_to_the_top_eV": -0.02, "rev-vdW-DF2_prefactor_over_the_top_at_300_°C_per_s": "1.8e+12", "log10_rate_constant_per_s": {"rev-vdW-DF2": [1.7, 3.6, 4.9], "r²SCAN+rVV10": [1.5, 3.4, 4.7], "optB88-vdW": [1.9, 3.7, 5.0], "RPBE": [-1.1, 1.3, 2.9], "range": [3.0, 2.4, 2.1], "range_without_RPBE": [0.4, 0.3, 0.3]}}}, "in_rev-vdW-DF2": {"apart": {"Ni(tmeda)Cl*": "Ni to 4 Al; N to 1 Al; Cl to 1 Al", "AlH(CH3)2Cl*": "Cl to 1 Al; H to 1 Al", "Al(CH3)2Cl*": "Al to 2 Al; C to 1 Al; Cl to 1 Al", "NiH(tmeda)Cl*": "Ni to 4 Al; N to 1 Al; Cl to 1 Al; H to 1 Al"}, "along_the_path": {"before": {"eV_against_the_top_on_the_structures_mesh": -0.01, "parting_Al27–H37_Å": 1.74, "forming_Ni1–H37_Å": 2.45, "bonded": "Ni to 4 Al; N to 1 Al; Cl to 1 Al; Al to 1 Al; C to 1 Al; H to 1 Al"}, "top": {"eV_against_the_top_on_the_structures_mesh": 0.0, "parting_Al27–H37_Å": 1.79, "forming_Ni1–H37_Å": 2.44, "bonded": "Ni to 4 Al; N to 1 Al; Cl to 1 Al; Al to 2 Al; C to 1 Al; H to 1 Al"}, "after": {"eV_against_the_top_on_the_structures_mesh": -0.33, "parting_Al27–H37_Å": 2.61, "forming_Ni1–H37_Å": 1.67, "bonded": "Ni to 4 Al; N to 1 Al; Cl to 1 Al; Al to 4 Al; C to 1 Al (×2); H to 1 Al"}}, "at_the_top": {"bonds_to_the_slab_Å": {"Ni1–Al(s)": [2.32, 2.4, 2.47, 2.51], "N17–Al(s)": [2.25], "Cl26–Al(s)": [2.31], "Al27–Al(s)": [2.89, 3.15], "C28–Al(s)": [2.29], "H37–Al(s)": [1.79]}, "own_bonds_Å": {"Ni1–N6": 2.14, "C2–N6": 1.48, "N6–C7": 1.48, "N6–C11": 1.49, "C11–C14": 1.52, "C14–N17": 1.5, "N17–C18": 1.49, "N17–C22": 1.49, "Ni1–Cl26": 2.42, "Al27–C28": 2.07, "Al27–C32": 2.0, "Al27–Cl36": 2.22, "Al27–H37": 1.79}, "bader_charge_e": -3.12, "bader_charges_e": {"Ni1": -1.22, "C2": 0.29, "N6": -0.93, "C7": 0.27, "C11": 0.29, "C14": 0.26, "N17": -1.09, "C18": 0.28, "C22": 0.28, "Cl26": -0.77, "Al27": 2.19, "C28": -0.92, "C32": -0.71, "Cl36": -0.82}, "work_function_eV": {"clean": 3.88, "with_it": 3.63}, "largest_move_of_a_slab_atom_Å": 0.41, "wavenumbers_cm-1": "27i 59 65 76 77 81 92 103 121 130 132 134 138 140 152 165 169 173 190 201 214 216 228 240 247 256 277 287 289 298 319 328 345 378 439 445 462 473 495 521 542 551 587 628 644 665 782 805 847 873 953 975 993 1006 1047 1055 1076 1087 1120 1129 1170 1175 1188 1210 1214 1222 1259 1292 1308 1330 1362 1370 1377 1384 1388 1390 1393 1408 1413 1415 1421 1423 1425 1432 1439 1442 1450 1451 1462 2848 2863 2875 2881 2887 2908 2910 2912 2914 2931 2941 2970 2982 2983 2987 2992 2999 3013 3020 3030 3030 3064", "structure_Å": "Ni1 0.00 0.00 1.54; C2 -0.04 -2.43 3.25; H3 -1.12 -2.26 3.27; H4 0.20 -3.01 2.35; H5 0.25 -3.02 4.14; N6 0.67 -1.14 3.22; C7 0.36 -0.44 4.49; H8 0.81 0.56 4.51; H9 -0.72 -0.33 4.58; H10 0.74 -1.03 5.35; C11 2.13 -1.44 3.14; H12 2.41 -2.07 4.00; H13 2.29 -2.03 2.22; C14 2.98 -0.17 3.10; H15 3.09 0.24 4.12; H16 2.46 0.60 2.50; N17 4.35 -0.35 2.52; C18 5.13 0.85 2.94; H19 5.16 0.91 4.04; H20 4.66 1.75 2.55; H21 6.15 0.78 2.55; C22 5.01 -1.54 3.13; H23 6.05 -1.58 2.79; H24 4.97 -1.46 4.23; H25 4.51 -2.46 2.80; Cl26 -1.85 1.24 2.49; Al27 1.87 3.59 2.54; C28 0.16 4.74 2.40; H29 0.55 5.38 3.21; H30 -0.58 4.04 2.81; H31 -0.43 5.48 1.81; C32 3.52 4.67 2.92; H33 4.41 4.04 3.02; H34 3.80 5.50 2.24; H35 3.32 5.13 3.91; Cl36 1.61 2.82 4.60; H37 1.28 2.05 1.86; Al(s) -1.11 -1.45 -0.02; Al(s) 1.03 1.78 0.10; Al(s) -1.66 1.24 0.19; Al(s) 1.46 -0.87 -0.03; Al(s) 4.43 -0.42 0.28; Al(s) 0.56 4.56 0.15"}}, "notes": ["Whatever has over nine atoms other than H is in a wider cell than the rest. Each energy is taken against its own cell's clean slab."], "run_times": ["a search for a fragment's poses with the learned potential PET-MAD (170 atoms): 2,505 s on 16 vCPUs (Intel Xeon).", "a search for a step's saddles with the learned potential PET-MAD, 2 runs (181 atoms): 6,373 to 9,092 s each on 16 vCPUs (Intel Xeon).", "rev-vdW-DF2 search for a saddle and its ends in our DFT code, with the learned potential PET-MAD choosing the steps, 3 runs (181 atoms): 2,083 to 4,084 s each on 16 vCPUs (AMD EPYC, Intel Xeon).", "rev-vdW-DF2 relaxation of a slab in our DFT code (144 atoms): 128 s on 16 vCPUs (Intel Xeon).", "rev-vdW-DF2 single point on a slab in our DFT code, with a search for lower electronic states, 2 runs (144 atoms): 99 to 707 s each on 16 vCPUs (AMD EPYC, Intel Xeon).", "r²SCAN+rVV10 single point on a slab in our DFT code, with a search for lower electronic states, 2 runs (144 to 181 atoms): 337 to 380 s each on 16 vCPUs (AMD EPYC, Intel Xeon).", "optB88-vdW single point on a slab in our DFT code, with a search for lower electronic states, 2 runs (144 to 181 atoms): 102 to 125 s each on 16 vCPUs (AMD EPYC).", "RPBE single point on a slab in our DFT code, with a search for lower electronic states, 2 runs (144 to 181 atoms): 76 to 111 s each on 16 vCPUs (AMD EPYC).", "searches for saddles and their ends with a learned potential, and not DFT (181 atoms): 25 s on one shared H100.", "a run of our DFT code that needed more memory (181 atoms): 772 s on 16 vCPUs (Intel Xeon).", "rev-vdW-DF2 single point on a slab in our DFT code, with a search for lower electronic states (181 atoms): 259 s on 32 vCPUs (AMD EPYC).", "rev-vdW-DF2 force constants of an adsorbate by finite differences in our DFT code, 7 runs (181 atoms): 1,063 to 2,840 s each on 16 vCPUs (AMD EPYC, Intel Xeon)."]}